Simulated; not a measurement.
{"reaction": "V(NtBu)(NMe2)3 → V(NtBu)H(NMe2)2 + MeN=CH2", "what": "β-Hydride elimination from NMe2 in (tert-butylimido)tris(dimethylamido)vanadium, in the gas", "ligands": {"NtBu": "tert-butylimido", "NMe2": "dimethylamido"}, "about": "Each species is calculated as one uncharged molecule in vacuum, in its lowest form found, whatever its form in a real solid, liquid or vapour. Molecules are chosen to fill series, and some have never been made.", "series": ["β-Hydride elimination from NMe2 in M(NtBu)(NMe2)3, in the gas", "β-Hydride elimination from X in V(NtBu)X3, in the gas"], "method": {"program": "The DFT code, in Gaussian basis sets, with all electrons and scalar relativity (X2C).", "structures": "Shapes, conformers and spins were searched with the learned potential OrbMol-v2. The lowest few of each spin were then relaxed in PBE0-D3(BJ), which also gave the harmonic vibrations. That used x2c-TZVPPall on C and H, and the energies' basis on other atoms.", "energies": "Single points on those structures, each with a search for lower electronic states, in x2c-TZVPPall (quadruple zeta from K on) with added diffuse functions, and with no counterpoise correction. Open shells are unrestricted, and so is a singlet where that lowers it. Each species has the spin that is lowest in ωB97M-V, which is the main method. ωB97M(2) is a double hybrid.", "CCSD(T)": "On restricted Hartree–Fock orbitals, in x2c-TZVPPall, plus MP2's change on going to x2c-QZVPPall with added diffuse functions. Hf to Hg instead have cc-pwCVTZ-PP and cc-pwCVQZ-PP, with core potentials. The valence is correlated, with any shells just under it, and the rest is frozen. It isn't extrapolated to a complete basis.", "thermal_terms": "An ideal gas at 1 bar, of rigid rotors with PBE0-D3(BJ)'s unscaled harmonic vibrations. The entropy of modes under about 100 cm⁻¹ is damped by Grimme's formula. Only one conformer counts, so entropies and free energies of floppy molecules are rough. All the methods share these terms, and the spin–orbit shift.", "charges_and_bond_orders": "Intrinsic charges and spin populations come from the DFT code's own form of intrinsic atomic orbitals, and bond orders are Wiberg–Mayer indices in similar orbitals.", "spin_orbit_coupling": "Only degenerate radicals' first-order lowering is counted, from their PBE0 orbitals, or for a free atom from the DFT code's built-in PBE atom."}, "check_against_measurements": "This kind of step is unchecked, as the check had no such case. On 16 measured enthalpies of reductive elimination (of H2, CH4, SiH4 or a halogen, mostly from groups 13 and 14), ωB97M-V is off by a mean of 11 kJ/mol (3.7%), and passes the marks that were set beforehand.", "check_of_the_search": "Of 139 random reactions that were searched again, with 2.5 times the effort and other random starts, 0 of 263 species and 2 of 32 saddles came out over 4 kJ/mol lower. The largest fall in a barrier was 41 kJ/mol (13%). The reaction enthalpies moved by a mean of 0.1 kJ/mol (0.04%). That leaves out 1 whose repeat hadn't ended.", "products_less_reactants": {"enthalpy_at_298_K_kJ_per_mol": {"ωB97M-V": 166.2, "PBE0-D3(BJ)": 184.7, "r²SCAN-D4": 186.7, "ωB97M(2)": 178.5, "CCSD(T)": 177.3}, "agreement": "The 5 values agree on its sign. They span 20 kJ/mol, or 12% of ωB97M-V's.", "its_parts_kJ_per_mol": {"ωB97M-V electronic energy": 183.5, "spin–orbit shift": 0.0, "PBE0-D3(BJ) zero-point energy": -18.3, "heating to 298 K": 1.0}, "PBE0-D3(BJ)_entropy_at_298_K_J_per_mol_K": 181, "ωB97M-V_Gibbs_energy_at_1_bar_kJ_per_mol": {"298 K": 112, "500 K": 74, "700 K": 37}, "D3(BJ)_dispersion's_part_of_PBE0's_value_kJ_per_mol": 23.3}, "barrier": {"path": "One step, in the reactant's spin, in which a hydrogen moves from the ligand's β carbon to the centre, through a four-membered ring. No other mechanism was searched, and one may be faster.", "search": "It's the lowest found in 48 tries with the learned potential OrbMol-v2, refined in PBE0-D3(BJ). It was followed downhill to both sides in PBE0-D3(BJ) too.", "check_against_measurements": "This reaction counts as unchecked, as the check had too few cases like it. A check on 9 measured activation energies (of β-hydride elimination from alkyls of B, Al and Ga, and of the decay of SiH4, Si2H6 and GeH4) missed its marks, as only 5 gave a saddle in PBE0. With ωB97M-V added for such saddles, 9 of the same cases give one, and ωB97M-V is off by a mean of 10 kJ/mol (6.3%), and most on Si2H6, whose saddle lies under its products. Its changes between like molecules are 83% off, and too few are clear for a verdict.", "from_the_separate_reactants_to_the_saddle_without_tunnelling": {"enthalpy_at_298_K_kJ_per_mol": {"ωB97M-V": 188.3, "PBE0-D3(BJ)": 195.3, "r²SCAN-D4": 187.8, "ωB97M(2)": 180.0, "CCSD(T)": 185.1}, "agreement": "The 5 values agree on its sign. They span 15 kJ/mol, or 8% of ωB97M-V's.", "its_parts_kJ_per_mol": {"ωB97M-V electronic energy": 201.7, "spin–orbit shift": 0.0, "PBE0-D3(BJ) zero-point energy": -10.9, "heating to 298 K": -2.5}, "PBE0-D3(BJ)_entropy_at_298_K_J_per_mol_K": -16, "ωB97M-V_Gibbs_energy_at_1_bar_kJ_per_mol": {"298 K": 193, "500 K": 195, "700 K": 197}, "D3(BJ)_dispersion's_part_of_PBE0's_value_kJ_per_mol": -1.6}, "saddle_in_PBE0-D3(BJ)": {"imaginary_wavenumber_cm⁻¹": 210, "breaking": [{"bond": "C–H", "length_Å": 1.803, "order": 0.22}, {"bond": "V–N", "length_Å": 2.536, "order": 0.19}], "forming": [{"bond": "V–H", "length_Å": 1.694, "order": 0.52}], "moving_hydrogen's_intrinsic_charge_e": -0.22, "centre's_intrinsic_charge_e": 1.12, "atoms_Å": "V 0.000 0.000 0.000; C -0.285 -2.807 -2.458; C -1.188 -2.472 -1.271; C -2.555 -2.016 -1.779; C -1.339 -3.688 -0.358; N -0.590 -1.412 -0.517; H -0.153 -1.927 -3.088; H -0.726 -3.606 -3.058; H 0.698 -3.134 -2.117; H -3.017 -2.801 -2.382; H -2.448 -1.120 -2.390; H -3.222 -1.786 -0.947; H -1.968 -3.447 0.500; H -1.795 -4.517 -0.903; H -0.365 -4.012 0.014; C 2.732 0.575 0.838; N 1.790 -0.389 0.310; C 2.412 -1.688 0.221; H 3.614 0.646 0.185; H 2.282 1.562 0.912; H 3.091 0.267 1.829; H 1.700 -2.432 -0.122; H 2.804 -2.002 1.198; H 3.265 -1.668 -0.473; C -0.670 3.326 0.162; N 0.477 2.489 -0.104; C 0.591 2.087 -1.325; H -0.472 3.966 1.023; H -1.542 2.704 0.401; H -0.927 3.959 -0.694; H -0.430 0.613 -1.519; H -0.003 2.505 -2.144; H 1.488 1.546 -1.618; C -2.238 -0.322 1.894; N -1.080 0.419 1.460; C -0.583 1.244 2.538; H -2.624 -0.940 1.088; H -2.006 -0.969 2.752; H -3.035 0.364 2.214; H 0.310 1.789 2.239; H -1.340 1.975 2.856; H -0.336 0.631 3.416"}}, "rates": {"method": "Transition-state theory for this one path, with no tunnelling or recrossing. It's capped where the step or its reverse would outrun the collisions of hard spheres 5 Å across. It's the forward rate alone, in the high-pressure limit, so a small molecule at a reactor's pressure can be far slower, and a surface far faster. The rates aren't checked against measurements, and an error of 10 kJ/mol changes one 8-fold at 300 °C. The methods share their entropies, whose error can be tenfold too, and isn't in the spread.", "200 °C": {"log10_of_the_rate_per_s": {"ωB97M-V": -8.5, "PBE0-D3(BJ)": -9.3, "r²SCAN-D4": -8.5, "ωB97M(2)": -7.6, "CCSD(T)": -8.2}, "spread_across_methods_in_powers_of_ten": 1.7, "in_ωB97M-V": {"set_by": "the saddle", "ΔH_kJ_per_mol": 188, "log10_of_the_prefactor_of_exp(−ΔH/RT)_per_s": 12.2}}, "300 °C": {"log10_of_the_rate_per_s": {"ωB97M-V": -4.8, "PBE0-D3(BJ)": -5.4, "r²SCAN-D4": -4.7, "ωB97M(2)": -4.0, "CCSD(T)": -4.5}, "spread_across_methods_in_powers_of_ten": 1.4, "in_ωB97M-V": {"set_by": "the saddle", "ΔH_kJ_per_mol": 187, "log10_of_the_prefactor_of_exp(−ΔH/RT)_per_s": 12.3}}, "400 °C": {"log10_of_the_rate_per_s": {"ωB97M-V": -2.1, "PBE0-D3(BJ)": -2.7, "r²SCAN-D4": -2.1, "ωB97M(2)": -1.5, "CCSD(T)": -1.9}, "spread_across_methods_in_powers_of_ten": 1.2, "in_ωB97M-V": {"set_by": "the saddle", "ΔH_kJ_per_mol": 187, "log10_of_the_prefactor_of_exp(−ΔH/RT)_per_s": 12.4}}}, "species": [{"species": "V(NtBu)(NMe2)3", "name": "(tert-butylimido)tris(dimethylamido)vanadium", "formula": "C10H27N4V", "spin": "singlet", "starts_relaxed": {"by the learned potential": 40, "by DFT, until clearly higher": 2}, "in_PBE0-D3(BJ)": {"bonds_to_the_centre": [{"ligand": "NtBu", "count": 1, "distances_Å": {"V–N": 1.63}, "bond_order": 2.01, "relaxed_force_constant_N_per_m": 676, "ligand's_intrinsic_charge_e": -0.34}, {"ligand": "NMe2", "count": 2, "distances_Å": {"V–N": 1.848}, "bond_order": 0.97, "relaxed_force_constant_N_per_m": 331, "ligand's_intrinsic_charge_e": -0.27}, {"ligand": "NMe2", "count": 1, "distances_Å": {"V–N": 1.873}, "bond_order": 0.84, "relaxed_force_constant_N_per_m": 310, "ligand's_intrinsic_charge_e": -0.35}], "angles_degrees": {"N–V–N": [107, 114, 116]}, "centre's_charge_e": {"intrinsic": 1.23, "Bader": 2.02}, "dipole_moment_D": 0.28, "highest_filled_level_eV": -5.79, "orbital_gap_eV": 4.82, "zero_point_energy_kJ_per_mol": 978.7, "entropy_at_298_K_J_per_mol_K": 633, "strongest_harmonic_infrared_bands_[cm⁻¹,km/mol]": [[999, 372], [1308, 293], [2966, 298], [2976, 310], [2982, 135]], "atoms_Å": "V 0.000 0.000 0.000; C -1.903 -1.189 -2.780; C -1.654 -2.011 -1.515; C -2.984 -2.353 -0.844; C -0.904 -3.296 -1.866; N -0.859 -1.250 -0.598; H -2.423 -0.263 -2.532; H -2.510 -1.752 -3.494; H -0.955 -0.931 -3.255; H -3.608 -2.947 -1.516; H -3.525 -1.441 -0.586; H -2.815 -2.926 0.068; H -0.708 -3.881 -0.966; H -1.493 -3.906 -2.554; H 0.050 -3.062 -2.341; C 2.717 0.308 0.749; N 1.731 -0.608 0.227; C 2.251 -1.943 0.104; H 3.612 0.319 0.111; H 2.329 1.328 0.779; H 3.038 0.031 1.762; H 1.482 -2.614 -0.268; H 2.608 -2.324 1.072; H 3.106 -1.970 -0.587; C -0.989 2.419 -1.292; N 0.089 1.472 -1.155; C 0.982 1.517 -2.285; H -1.648 2.380 -0.424; H -1.597 2.227 -2.189; H -0.599 3.443 -1.382; H 1.796 0.803 -2.161; H 0.466 1.283 -3.229; H 1.418 2.520 -2.397; C -0.320 1.668 2.268; N -0.879 0.565 1.524; C -1.997 -0.030 2.206; H 0.489 2.146 1.714; H -1.084 2.436 2.456; H 0.072 1.349 3.243; H -2.382 -0.870 1.635; H -1.712 -0.388 3.205; H -2.807 0.701 2.346"}}, {"species": "V(NtBu)H(NMe2)2", "name": "(tert-butylimido)bis(dimethylamido)hydridovanadium", "formula": "C8H22N3V", "spin": "singlet", "starts_relaxed": {"by the learned potential": 32, "by DFT, until clearly higher": 2}, "in_PBE0-D3(BJ)": {"bonds_to_the_centre": [{"ligand": "NtBu", "count": 1, "distances_Å": {"V–N": 1.609}, "bond_order": 2.12, "relaxed_force_constant_N_per_m": 745, "ligand's_intrinsic_charge_e": -0.27}, {"ligand": "H", "count": 1, "distances_Å": {"V–H": 1.641}, "bond_order": 0.77, "relaxed_force_constant_N_per_m": 180, "ligand's_intrinsic_charge_e": -0.3}, {"ligand": "NMe2", "count": 2, "distances_Å": {"V–N": 1.843}, "bond_order": 0.98, "relaxed_force_constant_N_per_m": 328, "ligand's_intrinsic_charge_e": -0.26}], "angles_degrees": {"H–V–N": [100, 107], "N–V–N": [109, 123]}, "centre's_charge_e": {"intrinsic": 1.09, "Bader": 1.9}, "dipole_moment_D": 1.86, "highest_filled_level_eV": -6.4, "orbital_gap_eV": 5.52, "zero_point_energy_kJ_per_mol": 781.2, "entropy_at_298_K_J_per_mol_K": 554, "strongest_harmonic_infrared_bands_[cm⁻¹,km/mol]": [[996, 182], [1341, 338], [1806, 225], [2986, 427], [3026, 109]], "atoms_Å": "V 0.000 0.000 0.000; C -1.042 1.765 3.198; C -1.820 1.513 1.907; C -3.029 0.624 2.195; C -2.270 2.838 1.292; N -0.965 0.844 0.972; H -1.678 2.261 3.935; H -0.690 0.821 3.615; H -0.175 2.399 3.007; H -3.595 0.436 1.281; H -3.691 1.105 2.919; H -2.703 -0.335 2.598; H -1.408 3.468 1.071; H -2.812 2.663 0.362; H -2.926 3.374 1.982; H 0.225 -1.341 0.919; C -2.340 -0.282 -1.809; N -0.960 -0.530 -1.482; C -0.288 -1.248 -2.540; H -2.884 -1.225 -1.957; H -2.429 0.295 -2.740; H -2.824 0.274 -1.010; H 0.746 -1.477 -2.278; H -0.787 -2.205 -2.738; H -0.279 -0.674 -3.477; C 2.062 2.100 0.466; N 1.629 0.851 -0.104; C 2.664 0.239 -0.903; H 2.930 1.954 1.122; H 2.362 2.810 -0.318; H 1.260 2.547 1.048; H 2.359 -0.745 -1.267; H 2.929 0.856 -1.772; H 3.574 0.086 -0.309"}}, {"species": "MeN=CH2", "name": "N-methylmethanimine", "formula": "C2H5N", "smiles": "C=NC", "spin": "singlet"}], "run_times": ["search over shapes, conformers and spins, with the learned potential OrbMol-v2, 3 runs (8 to 42 atoms): 23 to 577 s each on 4 vCPUs (AMD EPYC, Intel Xeon).", "PBE0-D3(BJ) relaxations and vibrations, in the DFT code, 2 runs (34 to 42 atoms): 321 to 639 s each on 16 vCPUs (AMD EPYC).", "single points in four functionals, with PBE0's charges and bond orders, in the DFT code, 3 runs (34 to 42 atoms): 145 to 273 s each on 16 vCPUs (AMD EPYC).", "PBE0-D3(BJ) relaxations and vibrations, in the DFT code (8 atoms): 34 s on 4 vCPUs (AMD EPYC).", "single points in four functionals, with PBE0's charges and bond orders, in the DFT code (8 atoms): 23 s on 4 vCPUs (AMD EPYC).", "CCSD(T) in a triple-zeta basis, and MP2 in a quadruple-zeta one, in the DFT code, 3 runs (34 to 42 atoms): 95 to 314 s each on one H200.", "CCSD(T) in a triple-zeta basis, and MP2 in a quadruple-zeta one, in the DFT code (8 atoms): 6 s on 8 vCPUs (AMD EPYC).", "search for the saddle point, with the learned potential OrbMol-v2 (42 atoms): 1,773 s on 4 vCPUs (AMD EPYC).", "PBE0-D3(BJ) saddle search and vibrations, in the DFT code (42 atoms): 878 s on 16 vCPUs (AMD EPYC)."]}